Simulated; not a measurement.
{"formula": "InAl2F9", "space_group": "P321", "property": "relaxed structure and formation energy", "method": {"name": "r²SCAN", "program": "dft", "known_error": "On oxides and halides in our tests, it missed measured formation enthalpies by 0.07 eV per atom and volumes by 1% on average. Its competing phases and elements may have used any of our builds. Put on one zero, their energies agreed within 0.13 meV per atom in nine of ten, but about one magnetic run in fifty ended in another state."}, "notes": ["The hull is built from a list of measured and predicted phases of these elements, in the same method. Most of those were relaxed by a learned potential and then loosely by DFT, which in a few left the potential's cell as it was.", "A label such as F1 counts that element's sites, in the structure's order.", "The formation energy is relative to tetragonal In, fcc Al and F₂ molecules.", "Our list of phases has no other structure of this formula, so none was compared.", "The gap of a halide in r²SCAN is typically 25 to 35% too narrow, by our tests."], "structure": {"cell": {"a": 5, "c": 6.775}, "sites": [["In", "1a", 0, 0, 0], ["Al", "2d", "1/3", "2/3", 0.351], ["F", "3f", 0.5864, 0, 0.5], ["F", "6g", 0.0761, 0.352, 0.1933]], "relaxed_in": "r²SCAN", "before_relaxation": {"source": "a calculated one, made by putting other elements into a structure from the Materials Project or the Crystallography Open Database and relaxing it with the learned potential PET-OMat", "space_group": "P321", "cell": {"a": 5.355, "c": 6.727}, "sites": [["In", "1a", 0, 0, 0], ["Al", "2d", "1/3", "2/3", 0.3508], ["F", "3f", 0.5184, 0, 0.5], ["F", "6g", 0.1539, 0.3528, 0.1905]]}}, "values": {"formation_energy_eV_per_atom": -3.487, "energy_above_hull_meV_per_atom": 28, "cohesive_energy_eV_per_atom": 4.94, "band_gap_eV": 6.34, "gap_is_direct": false, "least_direct_gap_eV": 6.5, "density_g_per_cm3": 3.85, "volume_Å3_per_atom": 12.22, "magnetic_order": "none", "dimensions_of_bonding": 3, "is_polar": false, "nearest_neighbours_Å": {"Al–F": 1.8, "In–F": 2.07}, "neighbours": {"In": "6 F at 2.07 Å [distorted InF₆ trigonal prism]", "Al": "6 F (3 at 1.80 and 3 at 1.81 Å) [AlF₆ octahedron]", "F1": "2 Al at 1.81 Å (152° apart)", "F2": "1 Al at 1.80 Å and 1 In at 2.07 Å (Al–F–In 150°)"}, "shortest_distances_of_other_pairs_Å": {"Al–Al": 3.52, "In–Al": 3.74}, "lowest_mixture_of_other_formulas": [{"formula": "InAlF6", "space_group": "R-3", "share_of_atoms": 0.667, "formation_energy_eV_per_atom": -3.337, "structure_is_from": "Alexandria"}, {"formula": "AlF3", "space_group": "R-3c", "share_of_atoms": 0.333, "formation_energy_eV_per_atom": -3.87, "structure_is_from": "the Materials Project"}], "energy_above_that_mixture_meV_per_atom": 28}, "notes_on_the_results": {"notes": ["DFT reaches this structure both by itself and after a learned potential has taken the relaxation's first steps. No distortion of lower symmetry was looked for, except any that an order of spins or orbitals brings, so the crystal may be unstable against one.", "Through its 6 F, In shares corners with 6 Al. Through its 6 F, Al shares corners with 3 In and 3 Al (Al–F–Al 152°).", "No moments survive from a start with parallel spins.", "The band gap is indirect, from a point near k = (0, 0, 0.44) to Γ. The least direct gap lies at a point near k = (0, 0, 0.06). Here k is in the reciprocal axes of the conventional cell."]}, "run_times": {"relaxation_and_ground_state": ["The learned potential PET-MAD, first guess at the structure, which DFT may not use (12 atoms): 11 s on 4 vCPUs (AMD EPYC).", "r²SCAN single point, 3 runs (12 atoms): from 8 s (100 k-points, spin-polarised) to 31 s (288 k-points) on 4 vCPUs, summing to 61 s.", "r²SCAN relaxation, 3 runs (12 atoms): from 7 s (36 k-points, 5 steps) to 25 s (72 k-points, 10 steps) on 4 vCPUs, summing to 49 s.", "r²SCAN single point with band energies, 3 runs (12 atoms, 100 k-points): from 5 s (bands at 8 k-points) to 8 s (bands at 18 k-points) on 4 vCPUs, summing to 21 s.", "Together these used 9.5 vCPU-minutes."]}}